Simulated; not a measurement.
{"formula": "Ag5(PO4)Te", "space_group": "P4/nmm", "property": "quasiparticle band gap", "method": {"name": "G₀W₀ from r²SCAN with the DFT code's correction for the incomplete basis, without phonons or spin–orbit coupling, but for the values that name the coupling", "program": "The DFT code, with the basis correction from", "known_error": "In our tests on 29 compounds of Ag, G₀W₀ from r²SCAN with the basis correction and the self-energy's diagonal alone missed 16 measured band gaps by 0.2 eV on average (by 7% in the median) and by 0.4 at worst, and was too wide in 4 and too narrow in 12. It lay from 0.27 eV below to 0.70 eV above the 13 measured optical gaps, which excitons can lower, and differed from them by 9% in the median. Spin–orbit coupling was included in those tests."}, "notes": ["For the gap with spin–orbit coupling, each band edge is moved as the coupling moves it in r²SCAN.", "Excitons absorb light below this gap: by some tens of meV in a covalent semiconductor, by up to several tenths of an eV in an oxide, and by 1 to 4 eV where molecular ions or separate groups, such as NO₂⁻ or VO₄³⁻, hold them."], "structure": {"origin_choice": 2, "cell": {"a": 6.986, "c": 7.387}, "sites": [["Ag", "2c", 0.25, 0.25, 0.0347], ["Ag", "8j", 0.0283, 0.0283, 0.2982], ["P", "2a", 0.75, 0.25, 0], ["O", "8i", 0.25, 0.5673, 0.8807], ["Te", "2c", 0.25, 0.25, 0.5112]], "relaxed_in": "r²SCAN", "starting_structure": "a calculated one from the Materials Project"}, "values": {"band_gap_eV": 1.68, "gap_type": "indirect", "valence_top_at": "M", "conduction_bottom_at": "Γ", "least_direct_gap_eV": 2.03, "least_direct_gap_at": "Γ", "numerical_error_eV": 0.25, "quasiparticle_weight_at_valence_top": 0.77, "quasiparticle_weight_at_conduction_bottom": 0.79, "gap_between_the_same_states_in_r²SCAN_eV": 0.73, "gap_between_the_same_states_with_bare_exchange_eV": 7.0, "band_gap_with_spin_orbit_eV": 1.68, "least_direct_gap_with_spin_orbit_eV": 1.92}, "ground_state": {"method": "r²SCAN", "program": "dft", "energy_above_hull_meV_per_atom": 0, "band_gap_eV": 0.73, "band_gap_with_spin_orbit_eV": 0.72, "magnetic_order": "none"}, "notes_on_the_results": {"notes": ["On 32 k-points, with the screening and the empty bands cut off at 100 eV, G₀W₀'s gap is an unconverged 1.32 eV between the final edge states. Extrapolating the mesh, from 16 and 32 points, changes that by +0.03 eV. The DFT code's own correction for the incomplete basis, taken from two further runs on that finer mesh, one without it and one with it and with the program's own choice of bands and screening cutoff, changes it by +0.33 eV. The numerical error is about ±0.25 eV, mostly from the basis. The basis's share of that error isn't measured for this crystal, but is taken as 40% of the correction, and at least 0.25 eV.", "The compact d levels of Ag converge very slowly with the basis in GW, so where they form a band edge, the gap rests on the DFT code's correction for that basis, and may be off by a few tenths of an eV.", "Spin–orbit coupling changes r²SCAN's gap by under 0.02 eV.", "As is usual, this G₀W₀ takes only the self-energy's diagonal, and linearises the quasiparticle equation. The weights Z are from the runs without the basis correction.", "The DFT code gives the quasiparticle levels and their correction for the basis, and our own scripts extrapolate them in k-points and interpolate them onto a denser mesh of k-points."]}, "run_times": {"this_property": ["G₀W₀@r²SCAN quasiparticle energies with their ground state, 2 runs (22 atoms, 959 bands, 100 eV screening cutoff): 21 s (16 k-points) and 33 s (32 k-points) on 16 vCPUs (AMD EPYC).", "r²SCAN single point with band energies (22 atoms, 108 k-points, bands at 4 k-points): 22 s on 4 vCPUs (AMD EPYC).", "G₀W₀@r²SCAN quasiparticle energies without the basis correction, with their ground state (22 atoms, 32 k-points, 959 bands, 100 eV screening cutoff): 2.0 min on 4 vCPUs (Intel Xeon).", "G₀W₀@r²SCAN quasiparticle energies with the basis correction, with their ground state (22 atoms, 32 k-points, 629 bands, 100 eV screening cutoff): 1.8 min on 4 vCPUs (Intel Xeon).", "r²SCAN+SOC single point with band energies (22 atoms, 48 k-points, with a search for the band edges over many further k-points): 31 s on 16 vCPUs (AMD EPYC).", "Together these used 39 vCPU-minutes."]}}